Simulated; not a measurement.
{"series": "Substitutes for Ga, and its vacancy, at the 30° Shockley partial (Sb core) in GaSb", "what_changes": "the defect", "about": "These values are gathered from the members' own records, and the series may have further members that aren't given here. A pair of members is compared in the methods that have both. The methods disagree on it if two put it in opposite orders, each by more than any stated margin, and it's otherwise too close to tell if one is within that margin. Signs are counted likewise. A percentage is null where the mean size is within the margin. Agreement between methods doesn't show that they're right.", "quantities": [{"quantity": "the binding energy at the best place found, with the Fermi level at mid-gap unless a note says otherwise, in eV (positive for attraction)", "methods_and_checks": ["Plane-wave PAW DFT, on periodic arrays of dislocations 1 to 4 nm apart. r²SCAN relaxed the structures, and the other methods are single points. This kind of calculation missed its small check against measurements. In Si, r²SCAN binds neutral O 44% and neutral B 90% more strongly than measured, and neutral Au 53% more weakly, though measurements average over sites. A weaker check of sites, mostly against images of nitride alloys, passed with 9 of 10: in eight cases in GaN, AlN and diamond (four from one experiment) r²SCAN puts the solute on the observed side of the core, as its size alone would, and in GaN it picks the dislocation that gathers more Al, but not the one that gathers more Mg. Binding energies in other hosts, and the charge levels, are unchecked."], "members": [{"member": "vacancy", "note": "Its charge is −2 at the core and −3 in the perfect crystal. Its record lists doubts.", "r²SCAN": 0.99, "HSE06": 1.0, "dielectric-dependent r²SCAN hybrid": 1.02}, {"member": "Be", "note": "Its charge is −1 at the core and −1 in the perfect crystal. Its record lists doubts.", "r²SCAN": 0.18, "HSE06": 0.2, "dielectric-dependent r²SCAN hybrid": 0.19}, {"member": "B", "note": "Its record lists doubts.", "r²SCAN": 0.25, "HSE06": 0.27, "dielectric-dependent r²SCAN hybrid": 0.26}, {"member": "C", "note": "Its charge is −1 at the core and +1 in the perfect crystal. The guest has left its site and is bonded to Ga, as when it changes places with a neighbour, both at the core and in the perfect crystal. Its record lists doubts.", "r²SCAN": 0.95, "HSE06": 0.96, "dielectric-dependent r²SCAN hybrid": 0.98}, {"member": "Mg", "note": "Its charge is −1 at the core and −1 in the perfect crystal. Its record lists doubts.", "r²SCAN": 0.46, "HSE06": 0.48, "dielectric-dependent r²SCAN hybrid": 0.48}, {"member": "Al", "note": "Its record lists doubts.", "r²SCAN": 0.03, "HSE06": 0.02, "dielectric-dependent r²SCAN hybrid": 0.03}, {"member": "Si", "note": "Its charge is +1 at the core and +1 in the perfect crystal. Its record lists doubts.", "r²SCAN": 0.05, "HSE06": 0.06, "dielectric-dependent r²SCAN hybrid": 0.05}, {"member": "P", "note": "Its charge is 0 at the core and +1 in the perfect crystal. The guest has left its site and is bonded to Ga, as when it changes places with a neighbour, both at the core and in the perfect crystal. Its record lists doubts.", "r²SCAN": 0.85, "HSE06": 0.89, "dielectric-dependent r²SCAN hybrid": 0.88}, {"member": "Ti", "note": "Its charge is −1 at the core and 0 in the perfect crystal. Its record lists doubts.", "r²SCAN": 0.38, "dielectric-dependent r²SCAN hybrid": 0.45}, {"member": "Cr", "note": "Its charge is −1 at the core and −1 in the perfect crystal. Its record lists doubts.", "r²SCAN": 0.92, "HSE06": 0.99, "dielectric-dependent r²SCAN hybrid": 0.96}, {"member": "Mn", "note": "Its charge is −1 at the core and −1 in the perfect crystal. Its record lists doubts.", "dielectric-dependent r²SCAN hybrid": 0.45}, {"member": "Fe", "note": "Its charge is −1 at the core and −1 in the perfect crystal. Its record lists doubts.", "HSE06": 0.45, "dielectric-dependent r²SCAN hybrid": 0.46}, {"member": "Ni", "note": "Its charge is −2 at the core and −1 in the perfect crystal. Its record lists doubts."}, {"member": "Cu", "note": "Its charge is −2 at the core and −2 in the perfect crystal. Its record lists doubts.", "dielectric-dependent r²SCAN hybrid": 0.5}, {"member": "Zn", "note": "Its charge is −1 at the core and −1 in the perfect crystal. Its record lists doubts.", "r²SCAN": 0.26, "HSE06": 0.29, "dielectric-dependent r²SCAN hybrid": 0.28}, {"member": "Ge", "note": "Its charge is +1 at the core and +1 in the perfect crystal. Its record lists doubts.", "r²SCAN": 0.01, "HSE06": 0.02, "dielectric-dependent r²SCAN hybrid": 0.01}, {"member": "Cd", "note": "Its charge is −1 at the core and −1 in the perfect crystal. Its record lists doubts.", "r²SCAN": 0.42}, {"member": "In", "note": "Its record lists doubts.", "r²SCAN": 0.18, "HSE06": 0.18, "dielectric-dependent r²SCAN hybrid": 0.19}, {"member": "Sn", "note": "Its charge is +1 at the core and +1 in the perfect crystal. Its record lists doubts.", "r²SCAN": 0.0, "HSE06": -0.01, "dielectric-dependent r²SCAN hybrid": -0.01}, {"member": "Sb", "note": "Its charge is 0 at the core and +2 in the perfect crystal. Its record lists doubts.", "r²SCAN": 0.72, "HSE06": 0.7, "dielectric-dependent r²SCAN hybrid": 0.74}, {"member": "Au", "note": "Its charge is −1 at the core and −2 in the perfect crystal. Its record lists doubts.", "r²SCAN": 0.8, "HSE06": 0.78, "dielectric-dependent r²SCAN hybrid": 0.8}]}]}